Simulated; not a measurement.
{"subject": "Diffusion of one Sn adatom at a close-packed step of fcc Co(100)", "series": ["Adatoms at a close-packed step of fcc Co(100), in which the adatom changes", "Sn adatoms at a close-packed step of metals' fcc (100) faces, in which the substrate's metal changes"], "substrate": "The cell has Co₈₀ and one adatom, in 10.06 × 11.52 Å at 84°, and is 23.1 Å high. It was cut from the fcc crystal (a = 3.557 Å in RPBE), with close-packed rows along x, and its lowest 40 atoms are held. The slab is the vicinal (9 1 1) face, whose straight steps have no kinks and lie only four or five rows apart. In RPBE the slab's moments of over 0.3 μB are all parallel. The clean slab was relaxed in each semilocal method, also from one random shake, which found nothing lower by over 0.02 eV. No other reconstruction was tried, whatever the real face does.", "method": {"RPBE": "Plane-wave PAW in the DFT code, with a cutoff of 420 eV (the middle of a smooth one), 3 × 3 k-points centred on Γ, Gaussian smearing of 0.15 eV extrapolated to zero, and a dipole correction. Spin is collinear, with a free moment. Each site and saddle is converged to 0.03 eV/Å on DFT's own forces, and each saddle's DFT curvature along its path is negative or nearly zero, unless a doubt says otherwise. Forces had an SCF tolerance of 1e-6 eV an atom, which is looser than the default. Each energy had the default, and the program's search for lower electronic states. In a magnetic slab that search keeps the order of the slab's moments.", "r²SCAN+rVV10": "Converged in the same way at its own lattice constant (-1.5%), with a cutoff of 510 eV. Its points began at RPBE's, and it had no search of its own for other sites or paths.", "search": "The learned potential PET-OMat-S v1.0.0, corrected to this case's 33 RPBE points, proposed the structures. From 18 unlike places it found 4 sites and traced 6 paths between sites, and 1 exchange with one surface atom, of which DFT followed the lowest if it came within about 0.6 eV of the hops. Every energy here is DFT's, but which sites a saddle joins, and the stability of each point in other directions, rest on that corrected potential.", "left_out": "The energies have no zero-point or thermal part, and no spin–orbit coupling. The cell is neutral, and the surface has no defects but those named."}, "known_errors": ["Against 5 measured barriers along steps, r²SCAN+rVV10's median error is 35% (0.27 eV), and against 10 measured Ehrlich–Schwoebel barriers it is 0.15 eV (120% of their mean size), with 0.68 eV the worst. PBEsol's are 39% and 136%, and RPBE's 30% and 98%. Always guessing the median measured value would err by 18% and 0.05 eV (44%), so both miss our marks. It was noticed afterwards that one measured descent probably counts from a trap at the step's brink. Counted so, r²SCAN+rVV10's median error falls to 0.10 eV (85%), which still misses. Real steps have kinks, at which descent can be easier. On flat faces, mostly of metals, r²SCAN+rVV10's barriers have a median error of 26% against 87 measurements, which misses our mark of 20%.", "Against 26 measured adsorption energies of metal atoms, nearly all on metals, r²SCAN+rVV10's median error is 26% (0.53 eV; always guessing the measured median gives 15%), and it binds too strongly in 21. That misses our mark of 10%.", "A harder search from other starts, begun on another potential, was made for 7 random cases of this sort (1 slower one had not ended, and may do worse). It changed none of 27 barriers by over 0.03 eV, and 1 more had a value in only one of the searches. Rearranged structures are only met by chance, and it met one over 0.1 eV below the usual search's lowest in none of those cases.", "In 4 random cases at steps, one more layer with a finer k-mesh and more vacuum changed barriers by a mean of 0.02 eV (4% of their mean size) and at most 0.05 eV, and adsorption energies by a mean of 0.01 eV (1% or less of their mean size) and at most 0.01 eV. It changed one case's Ehrlich–Schwoebel barriers by more, from +0.09 to -0.06 eV by a hop, and from -0.07 to -0.16 by exchange. Wider terraces weren't tried. "], "meanings": "An adsorption energy is from the clean slab and the free atom, and is negative where the atom binds. The terrace's hop runs along the step, between the first and second rows behind the edge's own. A barrier for descending counts from the lowest site at the brink, or from the terrace's if the brink has none. An Ehrlich–Schwoebel barrier is the descent's saddle less that of the terrace's hop. In an exchange the adatom takes the place of an atom of the edge, and pushes it out to the step's foot. Exchange on the terrace and along the foot isn't covered, though on some (100) faces it is the terrace's easier move.", "energies_eV": {"barrier for hopping on the terrace": {"RPBE": 0.362, "r²SCAN+rVV10": 0.435}, "barrier for hopping along the step's foot": {"RPBE": 0.206, "r²SCAN+rVV10": 0.236}, "barrier for descending by a hop": {"RPBE": 0.621, "r²SCAN+rVV10": 0.623}, "Ehrlich–Schwoebel barrier, by a hop": {"RPBE": 0.309, "r²SCAN+rVV10": 0.257}, "barrier for descending by exchange": {"RPBE": 0.85, "r²SCAN+rVV10": 0.772}, "Ehrlich–Schwoebel barrier, by exchange": {"RPBE": 0.538, "r²SCAN+rVV10": 0.405}, "energy at the step's foot, from the terrace": {"RPBE": -0.372, "r²SCAN+rVV10": -0.652}, "adsorption energy at the step's foot": {"RPBE": -4.058, "r²SCAN+rVV10": -4.889}}, "rates_per_second": {"about": "At 25, 100, 250 and 400 °C, for crossing one copy of that saddle from the site that its barrier counts from, by transition-state theory with no tunnelling or recrossing. Every method takes RPBE's prefactors, which treat the adatom alone, on a held slab, as a quantum harmonic oscillator. The prefactors haven't been checked against measurements, and an error of 0.1 eV in a barrier changes a rate 49-fold at 25 °C and 5.6-fold at 400 °C.", "hopping on the terrace": {"prefactor": "2.0e12, 2.0e12, 2.0e12, 2.0e12 (from vibrations of 2.0, 2.1 and 3.7 THz at the site, and 1.9 and 4.2 THz across the saddle)", "RPBE": "1.5e6, 2.5e7, 6.4e8, 3.8e9", "r²SCAN+rVV10": "8.8e4, 2.6e6, 1.3e8, 1.1e9"}, "hopping along the step's foot": {"prefactor": "1.6e12, 1.6e12, 1.6e12, 1.6e12 (from vibrations of 1.6, 2.9 and 3.4 THz at the site, and 2.7 and 3.7 THz across the saddle)", "RPBE": "5.2e8, 2.6e9, 1.6e10, 4.6e10", "r²SCAN+rVV10": "1.6e8, 1.0e9, 8.5e9, 2.7e10"}, "descending by a hop": {"prefactor": "2.0e12, 2.0e12, 2.0e12, 2.0e12 (from vibrations of 1.9, 2.0 and 3.7 THz at the site, and 1.8 and 4.2 THz across the saddle)", "RPBE": "6.3e1, 8.1e3, 2.0e6, 4.4e7", "r²SCAN+rVV10": "5.8e1, 7.6e3, 2.0e6, 4.3e7"}, "descending by exchange": {"prefactor": "2.0e12, 2.0e12, 2.0e12, 2.0e12 (assumed to be that for hopping on the terrace, so these rates may be tenfold off or more)", "RPBE": "8.5e-3, 6.5e0, 1.3e4, 8.5e5", "r²SCAN+rVV10": "1.8e-1, 7.4e1, 7.2e4, 3.3e6"}}, "sites_and_saddles_in_RPBE": {"terrace site": {"nearest_neighbours_A": "1 Co at 2.66, 2 Co at 2.67, 1 Co at 2.68", "distance_beyond_the_edge's_row_A": -3.71, "height_over_the_edge's_row_A": 2.04, "most_displaced_atom_of_the_slab": "Co, by 0.04 Å", "adatom's_Bader_charge_e": 0.19, "adatom's_Hirshfeld_moment_muB_along_the_top_layer's": -0.23, "change_in_the_work_function_eV": 0.0, "atoms_around_the_adatom_A": "Sn 0.00 0.00 0.00; Co 1.27 1.55 -1.76; Co -1.29 1.54 -1.76; Co 1.27 -0.98 -2.14; Co -1.28 -0.98 -2.14; Co -0.01 0.54 -3.67"}, "saddle on the terrace": {"energy_over_the_terrace_site_eV": 0.362, "nearest_neighbours_A": "2 Co at 2.54", "distance_beyond_the_edge's_row_A": -3.72, "height_over_the_edge's_row_A": 2.21, "most_displaced_atom_of_the_slab": "Co, by 0.05 Å", "adatom's_Bader_charge_e": 0.26, "adatom's_Hirshfeld_moment_muB_along_the_top_layer's": -0.3, "change_in_the_work_function_eV": -0.05, "adatom's_rough_share_of_the_motion_along_the_path": 0.96, "atoms_around_the_adatom_A": "Sn 0.00 0.00 0.00; Co 0.00 -0.93 -2.36; Co 0.00 1.60 -1.98; Co 2.49 1.56 -1.92; Co -2.49 -0.92 -2.30; Co 2.49 -0.93 -2.30; Co -2.49 1.56 -1.92; Co 1.26 0.59 -3.86; Co -1.27 0.59 -3.86"}, "site at the brink": {"energy_over_the_terrace_site_eV": 0.049, "nearest_neighbours_A": "2 Co at 2.66, 2 Co at 2.69", "distance_beyond_the_edge's_row_A": -1.24, "height_over_the_edge's_row_A": 2.03, "most_displaced_atom_of_the_slab": "Co, by 0.03 Å", "adatom's_Bader_charge_e": 0.18, "adatom's_Hirshfeld_moment_muB_along_the_top_layer's": -0.24, "change_in_the_work_function_eV": 0.05, "atoms_around_the_adatom_A": "Sn 0.00 0.00 0.00; Co -1.28 -0.93 -2.14; Co 1.28 -0.93 -2.14; Co 1.27 1.54 -1.80; Co -1.27 1.54 -1.80; Co 0.00 0.60 -3.65"}, "saddle of the descent by a hop": {"energy_over_the_terrace_site_eV": 0.67, "nearest_neighbours_A": "2 Co at 2.53", "distance_beyond_the_edge's_row_A": 0.99, "height_over_the_edge's_row_A": 1.94, "most_displaced_atom_of_the_slab": "Co, by 0.05 Å", "adatom's_Bader_charge_e": 0.27, "adatom's_Hirshfeld_moment_muB_along_the_top_layer's": -0.4, "change_in_the_work_function_eV": -0.05, "adatom's_rough_share_of_the_motion_along_the_path": 0.98, "atoms_around_the_adatom_A": "Sn 0.00 0.00 0.00; Co 1.27 -0.69 -2.08; Co -1.27 -0.68 -2.08; Co 0.00 0.90 -3.45; Co -1.27 -3.11 -2.41; Co 1.26 -3.12 -2.41"}, "saddle of the descent by exchange": {"energy_over_the_terrace_site_eV": 0.9, "nearest_neighbours_A": "1 Co at 2.53, 1 Co at 2.56, 1 Co at 2.74, 1 Co at 2.88", "distance_beyond_the_edge's_row_A": -0.89, "height_over_the_edge's_row_A": 1.6, "most_displaced_atom_of_the_slab": "Co, by 1.12 Å, with its neighbours 2 Co at 2.28, 1 Sn at 2.56, 1 Co at 2.62, 1 Co at 2.70 Å", "adatom's_Bader_charge_e": 0.16, "adatom's_Hirshfeld_moment_muB_along_the_top_layer's": -0.12, "change_in_the_work_function_eV": 0.0, "adatom's_rough_share_of_the_motion_along_the_path": 0.38, "atoms_around_the_adatom_A": "Sn 0.00 0.00 0.00; Co -0.60 -1.70 -1.77; Co -0.50 2.22 -1.17; Co 1.99 1.22 -1.43; Co 1.93 -1.26 -1.73; Co 0.70 0.17 -3.21; Co -2.90 1.18 -1.42; Co -1.73 0.17 -3.23; Co -3.03 -1.28 -1.77; Co 0.81 2.66 -2.98"}, "site at the step's foot": {"energy_over_the_terrace_site_eV": -0.372, "nearest_neighbours_A": "1 Co at 2.66, 1 Co at 2.72, 1 Co at 2.73, 1 Co at 2.74, 1 Co at 2.75", "distance_beyond_the_edge's_row_A": 2.61, "height_over_the_edge's_row_A": 0.38, "most_displaced_atom_of_the_slab": "Co, by 0.04 Å", "adatom's_Bader_charge_e": 0.2, "adatom's_Hirshfeld_moment_muB_along_the_top_layer's": -0.15, "change_in_the_work_function_eV": 0.01, "atoms_around_the_adatom_A": "Sn 0.00 0.00 0.00; Co 0.01 -2.55 -0.76; Co -1.24 1.54 -1.87; Co 1.28 1.52 -1.87; Co -1.27 -0.98 -2.22; Co 1.30 -0.98 -2.21; Co -2.50 -2.50 -0.77; Co 2.53 -2.51 -0.76; Co 0.02 0.55 -3.79"}, "saddle along the step's foot": {"energy_over_the_terrace_site_eV": -0.166, "nearest_neighbours_A": "1 Co at 2.61, 1 Co at 2.62, 2 Co at 2.80", "distance_beyond_the_edge's_row_A": 2.48, "height_over_the_edge's_row_A": 0.54, "most_displaced_atom_of_the_slab": "Co, by 0.14 Å", "adatom's_Bader_charge_e": 0.23, "adatom's_Hirshfeld_moment_muB_along_the_top_layer's": -0.16, "change_in_the_work_function_eV": 0.01, "adatom's_rough_share_of_the_motion_along_the_path": 0.95, "atoms_around_the_adatom_A": "Sn 0.00 0.00 0.00; Co 0.00 -0.85 -2.47; Co 0.00 1.68 -2.02; Co 1.24 -2.34 -0.90; Co -1.25 -2.34 -0.90; Co 2.50 -0.80 -2.32; Co -2.51 -0.80 -2.32; Co 2.50 1.67 -2.02; Co -2.50 1.67 -2.02; Co 1.26 0.70 -3.92; Co -1.27 0.70 -3.93"}}, "clean_surface": {"work_function_eV": {"RPBE": 4.29, "r²SCAN+rVV10": 4.43}, "largest_Hirshfeld_moment_of_an_atom_muB": {"RPBE": 1.94, "r²SCAN+rVV10": 1.98}}, "free_atom": {"moment_muB": {"RPBE": 2.0, "r²SCAN+rVV10": 2.0}}, "run_times": ["r²SCAN+rVV10 relaxation of a bulk metal in the DFT code (1 atoms): 13 s on 8 vCPUs (AMD EPYC).", "r²SCAN+rVV10 relaxation of a clean slab (80 atoms): 1,008 s on 16 vCPUs (AMD EPYC).", "RPBE relaxation of a bulk metal in the DFT code (1 atoms): 6 s on 8 vCPUs (AMD EPYC).", "RPBE relaxation of a clean slab, 2 runs (80 atoms): 89 to 420 s each on 16 vCPUs (AMD EPYC, Intel Xeon).", "search for sites and paths on the learned potential PET-OMat-S v1.0.0 (81 atoms): 126 s on 8 vCPUs (AMD EPYC).", "RPBE single points that steer the search in the DFT code, 6 runs (81 atoms): 13 to 18 s each on one H100.", "search for sites and paths on the learned potential PET-OMat-S v1.0.0, corrected to the DFT points so far, 3 runs (81 atoms): 196 to 329 s each on 8 vCPUs (AMD EPYC).", "RPBE points that settle a minimum, and its search for lower states, in the DFT code, 3 runs (81 atoms): 29 to 39 s each on one H100.", "RPBE points that settle a saddle, and its search for lower states, in the DFT code, 4 runs (81 atoms): 40 to 51 s each on one H100.", "RPBE single point of a clean slab, with the search for lower states, in the DFT code (80 atoms): 527 s on 16 vCPUs (Intel Xeon).", "RPBE states of a free atom in the DFT code (1 atoms): 39 s on 8 vCPUs (AMD EPYC).", "RPBE single points for the adatom's vibrations in the DFT code, 6 runs (81 atoms): 28 to 53 s each on one H100.", "r²SCAN+rVV10 single point of a clean slab, with the search for lower states, in the DFT code (80 atoms): 1,203 s on 16 vCPUs (AMD EPYC 9755).", "r²SCAN+rVV10 states of a free atom in the DFT code (1 atoms): 259 s on 8 vCPUs (AMD EPYC).", "r²SCAN+rVV10 points that settle a minimum, and its search for lower states, in the DFT code, 3 runs (81 atoms): 61 to 67 s each on one H100.", "r²SCAN+rVV10 points that settle a saddle, and its search for lower states, in the DFT code, 4 runs (81 atoms): 56 to 108 s each on one H100."]}